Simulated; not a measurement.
{"formula": "K3Mg2HgF9", "space_group": "P-3m1", "property": "band gap", "method": {"name": "HSE06, without phonons or spin–orbit coupling, but for the values that name the coupling", "program": "dft"}, "notes": ["The change that spin–orbit coupling makes to the gap is from HSE06 made self-consistent with it."], "values": {"band_gap_eV": 5.55, "gap_type": "indirect", "valence_top_at": "A", "conduction_bottom_at": "Γ", "least_direct_gap_eV": 5.62, "least_direct_gap_at": "Γ", "band_gap_with_spin_orbit_eV": 5.43, "least_direct_gap_with_spin_orbit_eV": 5.49}, "structure": {"cell": {"a": 5.825, "c": 7.298}, "sites": [["K", "1a", 0, 0, 0], ["K", "2d", "1/3", "2/3", 0.3284], ["Mg", "2d", "1/3", "2/3", 0.8518], ["Hg", "1b", 0, 0, 0.5], ["F", "3e", 0.5, 0, 0], ["F", "6i", 0.1767, 0.8233, 0.6906]], "relaxed_in": "r²SCAN", "starting_structure": "a calculated one from the Alexandria database"}, "ground_state": {"method": "r²SCAN", "program": "dft", "energy_above_hull_meV_per_atom": 24, "band_gap_eV": 4.17, "band_gap_with_spin_orbit_eV": 4.04, "magnetic_order": "none"}, "notes_on_the_results": {"on_the_method": {"known_error": "In our tests on ten ionic halides to which it gave 4 to 6 eV, HSE06 was 1.1 to 2.6 eV narrower than the measured band gap."}}, "run_times": {"this_property": ["HSE06 single point with band energies (15 atoms, 36 k-points, bands at 3 k-points): 10 s on 16 vCPUs (AMD EPYC).", "HSE06 single point (15 atoms, 18 k-points): 8 s on 16 vCPUs (Intel Xeon).", "HSE06+SOC single point (15 atoms, 18 k-points): 37 s on 16 vCPUs (Intel Xeon).", "Together these used 15 vCPU-minutes."]}}